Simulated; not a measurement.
{"formula": "CuAu2PS4", "space_group": "P1", "property": "Bader charges", "method": {"name": "r²SCAN, with Bader's analysis of the density", "program": "our DFT code", "known_error": "In our tests on over 100 crystals, our DFT code's and VASP's mean charges of an element differed by 0.01 e in the median, and by about 0.3 e at most, in perchlorates, where our DFT code's match a calculation with all the electrons."}, "notes": ["A Bader charge is not an oxidation state: in a salt it's usually smaller, and in an alloy it also counts how the atoms share the space.", "Our own script averages the atoms' charges, and gives any maximum of the density on a bond between two like atoms of a non-metal or metalloid to those atoms.", "The values leave out spin–orbit coupling.", "The remaining notes are on the crystal's structure and ground state.", "r²SCAN puts Cu's and Ag's filled d levels too high, so such a compound's gap is typically 0.6 to 1.1 eV too narrow, and can close.", "With spin–orbit coupling a gap in r²SCAN is usually too narrow, so it needn't be nearer the real one than the gap without."], "values": {"mean_charges_e": {"Cu": 0.58, "Au": 0.17, "P": 1.24, "S": -0.54}, "mean_basin_volumes_Å3": {"Cu": 13.2, "Au": 23.5, "P": 11.2, "S": 23.0}}, "structure": {"cell": {"a": 5.914, "b": 5.968, "c": 6.129, "alpha": 118.1, "beta": 116.71, "gamma": 90.58}, "sites": [["Cu", "1a", 0, 0, 0], ["Au", "1a", 0.4802, 0.6387, 0.9466], ["Au", "1a", 0.4966, 0.7229, 0.4809], ["P", "1a", 0.7648, 0.2374, 0.4895], ["S", "1a", 0.0365, 0.5904, 0.6863], ["S", "1a", 0.4127, 0.2654, 0.2027], ["S", "1a", 0.697, 0.1824, 0.7728], ["S", "1a", 0.9074, 0.936, 0.291]], "relaxed_in": "r²SCAN", "starting_structure": "a calculated one from the Alexandria database"}, "ground_state": {"method": "r²SCAN", "program": "our DFT code", "energy_above_hull_meV_per_atom": 57, "magnetic_order": "none"}, "run_times": {"this_property": ["Our DFT code, r²SCAN single point with Bader charges (8 atoms, 252 k-points): 15 s on 16 vCPUs (AMD EPYC)."]}}